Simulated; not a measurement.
{"what": "Modifying a surface, as before an etch: added F, on bare Ag(100)", "coverage": "1 F atom in the cell, which is 0.8 per nm², or 1/16 for each (1×1) cell of the unreconstructed face", "series": "The coverage changes, through 1, 4, 8, 12, 16, 24 and 32 in the cell.", "method": "Plane-wave PAW DFT in our DFT code, with a smooth cutoff centred on 570 eV, a Γ-centred 3×3 mesh, a dipole correction, and Gaussian smearing of 0.2 eV, extrapolated to zero. Slabs and gases were relaxed in r²SCAN+rVV10. RPBE and rev-vdW-DF2 are single points on the r²SCAN+rVV10 structures and lattice, and of those only rev-vdW-DF2 has dispersion. The cell keeps the untreated lattice, so a modified layer can be strained. Energies have no zero-point, thermal or spin–orbit terms, and none is a barrier. Each slab's energy had a search for lower electronic states, spin-polarised ones included. Each gas is the lowest of a few shapes, in each functional's own lowest spin, which needn't be the measured ground state.", "starting_surface": "Ag₈₀, over 132.9 Å². The slab was cut from the bulk crystal, with 5 atomic layers. The lowest 2 are held at the bulk's places.", "search": "Basin hopping with short anneals, on the learned potentials PET-MAD-XS and PET-MAD-S (1.6), which have no spin, tried 5,780 structures, with the added atoms on the surface, in its bonds and beneath it. The lowest structures with other added elements were also tried here, first on a learned potential. The surface's own atoms could move, but none was added or lost. A structure didn't count if a molecule had come off, if two like added atoms had bonded, if one lay among the held atoms, or if it stood over 6 Å above the starting top. DFT calculated 3 of them and relaxed 2, with PET-MAD-S choosing the optimiser's steps. DFT ranked them without spin, apart from the few that had a search for lower states. The lowest in this cell needn't be the real surface's form, nor one that it can reach.", "known_errors": "This kind's check against measurements passed for structures, and missed for energies and levels. In r²SCAN+rVV10, 25 bond lengths of adatoms on metals, Si and Ge were off by a mean 1.3% (0.03 Å), and the commonest site was right in all 30 layers, though for I on Ni(100) the lowest structure was a rebuilt one, and not the measured overlayer. It overbound H, O, Cl and I on metals by a mean 12% of the bond to the free atom (0.41 eV in 14 cases, against a mark of 8%), and by 28% in the four with a halogen. On those 14, rev-vdW-DF2 erred by 12% and RPBE by 5%. They take the lowest calculated coverage, which can be below the measured one. In r²SCAN+rVV10, eight changes of a work function, ionisation energy or electron affinity were off by a mean 38% (0.51 eV, against a mark of 25%), and 11 of 12 measured signs were right. The largest error was 87% (2.6 eV), for O on diamond, where the search found a rebuilt layer that the real surface needn't have. Against nine measured enthalpies of reactions among main-group gases, the bare electronic energies were off by a mean 2% (0.16 eV) in r²SCAN+rVV10, 8% in RPBE, 5% in rev-vdW-DF2 and 2% in HSE06. Against four of tungsten's fluorides, which also lack spin–orbit coupling, r²SCAN+rVV10 overbound by a mean 7% (0.9 eV). Removal energies haven't been checked against measurements, and aren't etch rates. They can jump by several eV between coverages, with how well the hole heals. Of about 1,600 whose remaining atoms another calculation also reached, a fifth were over 10% lower with the rest in its lowest known form. RPBE's removal energies can be far below the others'. In one test each on Si, TiN and HfO₂, relaxing the slabs in RPBE at its own volume raised them by 1, 5 and 19% (up to 0.65 eV), which closed under a fifth of that difference. A second search, twice as hard and from another seed, ended over 0.05 eV a cell above or below the first in 3 of 78 plain overlayers, and in 33 of 76 rebuilt layers. Those 33 differed by a median 3% of the mean reaction energy (0.04 eV), and four by over 10%. On the same structures and one k-point, VASP differed from our DFT code by a mean 0.7% in both 173 reaction energies (0.01 eV) and 100 removal energies (0.03 eV).", "lowest_structure_in_r²SCAN+rVV10": "The added atoms lie on the surface, and break none of its back bonds.", "reaction_energies_eV (negative is downhill)": [{"reaction": "1/2 F₂(g) → F(surface)", "mean_from_the_starting_surface": {"r²SCAN+rVV10": -3.05, "rev-vdW-DF2": -2.66}, "methods_on_its_sign": "they agree"}, {"reaction": "F(g) → F(surface)", "mean_from_the_starting_surface": {"r²SCAN+rVV10": -3.91, "rev-vdW-DF2": -3.84}, "methods_on_its_sign": "they agree"}, {"reaction": "HF(g) → F(surface) + 1/2 H₂(g)", "mean_from_the_starting_surface": {"r²SCAN+rVV10": -0.24, "rev-vdW-DF2": 0.05}, "methods_on_its_sign": "they disagree"}], "taking_off_an_atom": {"about": "The energy to take one atom of the surface into the gas, alone or with ligands from within 5 Å. PET-MAD-S ranked up to 12 unlike atoms that have enough within that reach, mostly with only their own and the nearest others, and DFT relaxed what the easiest of those left behind. That had no further search, so each value is an upper bound on its reaction's energy in this cell. A lone atom was taken from a modified site. Bonds and moves are net changes, since a like atom can drop into the hole. Only these products were tried.", "from_this_surface": [{"leaves_as": "Ag(g)", "its_unpaired_electrons_in_r²SCAN+rVV10": 1, "energy_eV": {"r²SCAN+rVV10": 3.61, "RPBE": 2.19, "rev-vdW-DF2": 3.13}, "methods_on_the_sign": "they agree", "bonds_cut": {"Ag–Ag": 8, "Ag–F": 1}, "atoms_tried": 1, "largest_move_of_the_rest_Å": 0.18}], "from_the_starting_surface": [{"leaves_as": "Ag(g)", "its_unpaired_electrons_in_r²SCAN+rVV10": 1, "energy_eV": {"r²SCAN+rVV10": 3.69, "RPBE": 2.36, "rev-vdW-DF2": 3.23}, "methods_on_the_sign": "they agree", "bonds_cut": {"Ag–Ag": 8}, "atoms_tried": 1, "largest_move_of_the_rest_Å": 0.04}]}, "the_modified_layer": {"about": "All in r²SCAN+rVV10, as means over each group. For the surface's own atoms, two numbers are the values before and after the modification. Bonds are judged by distance. A back bond joins two of the starting surface's atoms, other than H and terminal groups, and counts as broken once it's 25% longer or another atom has gone into it. ICOHP (more negative for a stronger covalent bond, and not a bond energy) and the bond order ICOBI come from our DFT code's own, still provisional projection, and compare only between bonds of the same elements. Bader's charges are left out where their basins are in doubt. Löwdin's depend on the projection, and show only trends.", "added_atoms": [{"atoms": "1 F, bonded to 4 Ag", "height_over_those_Å": 1.2, "Bader_charge_e": -0.74, "Löwdin_charge_e": -0.7, "F–Ag": {"length_Å": 2.416, "ICOHP_eV": -0.54, "ICOBI": 0.08}}], "lowest_and_highest_added_atom_over_the_starting_top_Å": [1.22, 1.22], "mean_distance_to_the_nearest_like_added_atom_Å": {"F": 11.53}, "the_surface's_atoms": [{"atoms": "4 Ag, bonded to 1 F of the added atoms", "rise_Å": 0.02, "Bader_charge_e": [-0.02, 0.14], "change_of_Löwdin_charge_e": 0.14, "back_bonds_an_atom": {"before": 8.0, "kept": 8.0}, "kept_back_bonds": {"to": "Ag", "length_Å": [2.87, 2.891], "ICOHP_eV": [-0.65, -0.61], "ICOBI": [0.105, 0.099]}}], "broken_back_bonds_in_the_cell": 0}, "levels_eV": {"work_function_before_and_after": {"r²SCAN+rVV10": [4.28, 4.47], "RPBE": [4.05, 4.24], "rev-vdW-DF2": [4.53, 4.72]}, "its_change": {"r²SCAN+rVV10": 0.19, "RPBE": 0.19, "rev-vdW-DF2": 0.2}}, "other_structures": {"others_that_r²SCAN+rVV10_relaxed_to_within_0.01_to_0.2_eV_a_cell": 0, "some_with_other_sites_or_bonds (which needn't be the next lowest)": [{"r²SCAN+rVV10_energy_above_this_one_eV_a_cell": 0.58, "added_atoms": "1 F bonded to 4 Ag. Broken bonds of the surface's own: 8. New ones: 8."}]}, "structure": {"about": "Relaxed in r²SCAN+rVV10, in Cartesian Å, and without its 48 deepest atoms.", "cell": [[11.53, 0.0, 0.0], [0.0, 11.53, 0.0], [0.0, 0.0, 28.0]], "added": ["F 5.77 2.88 11.34"], "others": ["Ag 7.25 4.36 10.14", "Ag 4.28 4.37 10.14", "Ag 7.25 1.40 10.14", "Ag 4.28 1.40 10.14", "Ag 10.09 7.21 10.12", "Ag 10.09 10.09 10.12", "Ag 1.44 7.21 10.12", "Ag 1.44 10.09 10.12", "Ag 7.21 10.07 10.11", "Ag 1.43 1.44 10.11", "Ag 1.43 4.32 10.11", "Ag 4.32 7.22 10.11", "Ag 4.32 10.07 10.11", "Ag 7.21 7.22 10.11", "Ag 10.11 1.44 10.11", "Ag 10.10 4.32 10.11", "Ag 2.89 5.76 8.13", "Ag 8.64 5.76 8.13", "Ag 2.89 0.01 8.13", "Ag 8.64 0.01 8.13", "Ag 5.77 5.75 8.12", "Ag 5.77 0.02 8.12", "Ag 2.90 2.88 8.12", "Ag 8.63 2.88 8.12", "Ag 0.00 8.65 8.12", "Ag 8.66 8.65 8.11", "Ag 2.88 8.65 8.11", "Ag 0.00 5.77 8.11", "Ag 0.00 11.52 8.11", "Ag 5.77 8.65 8.10", "Ag 0.00 2.88 8.10", "Ag 5.77 2.88 8.09"]}, "run_times": ["r²SCAN+rVV10 relaxation of the starting surface in our DFT code, with other functionals' single points (80 atoms): 1,541 s on 16 vCPUs (AMD EPYC).", "r²SCAN+rVV10 relaxations of a gas in our DFT code, with other functionals' single points, 5 runs (1 to 2 atoms): 29 to 1,851 s each on 8 vCPUs (AMD EPYC).", "relaxations with the treatment undone, on the learned potential PET-MAD-S (1.6): 21 s on 32 vCPUs (AMD EPYC 9755).", "r²SCAN+rVV10 relaxations of the surfaces that products leave behind, in our DFT code, with other functionals' single points, 2 runs (79 to 80 atoms): 835 to 1,429 s each on 32 vCPUs (AMD EPYC, Intel Xeon 6975P-C).", "basin hopping on the learned potentials PET-MAD-XS and PET-MAD-S (1.6), 2 runs (81 atoms): 553 to 1,070 s each on 16 vCPUs (AMD EPYC, Intel Xeon).", "r²SCAN+rVV10 relaxations of a coverage's candidates in our DFT code, with other functionals' single points (81 atoms): 1,699 s on 32 vCPUs (AMD EPYC).", "relaxations with a learned potential, and not DFT, 3 runs (81 atoms): 1 s each on one shared H100."]}